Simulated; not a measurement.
{"formula": "Y3PO3", "space_group": "C2/m", "property": "spin–orbit splittings at the band edges", "method": {"name": "r²SCAN with spin–orbit coupling", "program": "dft", "known_error": "In our tests on 11 semiconductors with no atom heavier than tellurium, r²SCAN's split-off energies were typically 5% under the measured ones (in Carrier and Wei, arXiv:cond-mat/0403409), while its gaps are usually too narrow, and its spin splittings have had only one test against measurement (Sakano et al., arXiv:1205.3005)."}, "notes": ["The bands, and so the gap, were made self-consistent with spin–orbit coupling, with no atom moved.", "The crystal has an inversion, which with time reversal keeps every level twofold, so no band's spins are split.", "Coordinates of k are in the reciprocal axes of the conventional cell.", "The remaining notes are on the crystal's structure and ground state.", "The gap in r²SCAN is typically 20 to 30% too narrow, by our tests."], "values": {"r²SCAN_gap_without_the_coupling_eV": 1.67, "r²SCAN_gap_with_the_coupling_eV": 1.67, "valence_top_at": "near k = (0.17, 0, 0.25)", "conduction_bottom_at": "near k = (1, 0.25, 0)", "valence_spin_splitting_meV": 0, "valence_spin_splitting_coefficient_α_eV_Å": 0, "conduction_spin_splitting_meV": 0, "conduction_spin_splitting_coefficient_α_eV_Å": 0}, "structure": {"cell": {"a": 12.798, "b": 3.699, "c": 11.544, "beta": 118.67}, "sites": [["Y", "4i", 0.1129, 0, 0.4425], ["Y", "4i", 0.1256, 0, 0.8896], ["Y", "4i", 0.3299, 0, 0.785], ["P", "4i", 0.3815, 0, 0.316], ["O", "4i", 0.0675, 0, 0.201], ["O", "4i", 0.3104, 0, 0.5883], ["O", "4i", 0.3357, 0, 0.9853]], "relaxed_in": "r²SCAN", "starting_structure": "a guess, made by putting other elements into a known structure and scaling its cell"}, "ground_state": {"method": "r²SCAN", "program": "dft", "energy_above_hull_meV_per_atom": 99, "magnetic_order": "none"}, "notes_on_the_results": {"notes": ["Without the coupling, neither edge is a threefold level that lies clear of the other bands, so no split-off energy is given."]}, "run_times": {"this_property": ["r²SCAN+SOC single point with band energies (14 atoms, 36 k-points, with a search for the band edges over many further k-points): 16 s on 16 vCPUs (AMD EPYC)."]}}